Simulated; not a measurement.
{"formula": "GeO2", "space_group": "C2", "property": "Pockels effect", "method": {"name": "r²SCAN perturbation theory for χ⁽²⁾, the Raman tensors, the Born charges and the vibrations at Γ, in a clamped cell at 0 K and at low optical frequency", "program": "The DFT code, with our own scripts for combining those by Veithen, Gonze and Ghosez's formula", "known_error": "In our tests on ten bulk crystals with gaps over 1.5 eV in r²SCAN, a main entry was typically 16% from the measured one and 0.6 to 1.3 times it, but three or four times off against films of AlN and GaN, and other entries were rougher."}, "notes": ["r is in Voigt's notation, with x along a, y along b and z normal to both. Symmetry gives the entries that aren't listed, and all change sign in the inverted crystal.", "Each largest value is over all polarisations of the light and directions of the field. The field's sense, which isn't given, is the one that makes r positive, and its parts' signs follow that.", "A field E changes the refractive index n by −n³rE/2.", "The electrons' and the ions' parts are given for the six largest entries only.", "The remaining notes are on the crystal's structure and ground state.", "The gap in r²SCAN is typically 20 to 30% too narrow, by our tests."], "structure": {"cell": {"a": 5.175, "b": 8.785, "c": 8.563, "beta": 93.3}, "sites": [["Ge", "4c", 0.042, 0, 0.1875], ["Ge", "4c", 0.0474, 0.6654, 0.3148], ["O", "2a", 0, 0.0759, 0], ["O", "2b", 0, 0.7378, 0.5], ["O", "4c", 0.0485, 0.809, 0.8172], ["O", "4c", 0.1283, 0.1138, 0.6871], ["O", "4c", 0.1356, 0.505, 0.7393]], "relaxed_in": "r²SCAN", "starting_structure": "a calculated one from the Alexandria database"}, "values": {"largest_r_pm_per_V": 1.53, "largest_n3r_pm_per_V": 6.44, "largest_n3r_over_the_permittivity_along_the_field_pm_per_V": 1.29, "of_the_largest_r": {"light_polarised": "at θ = 39° from z and φ = 99° from x", "field": "at θ = 20° from z and φ = 127° from x", "electrons_part_pm_per_V": 1.05, "ions_part_pm_per_V": 0.48, "clamped_permittivity_along_the_field": 5.08, "vibrations_that_give_most": [{"frequency_cm-1": 281, "part_pm_per_V": 0.42, "kinetic_energy": "80% on O and 20% on Ge"}]}, "of_the_largest_n3r_over_the_permittivity": {"light_polarised": "at θ = 35° from z and φ = 106° from x", "field": "at θ = 28° from z and φ = 94° from x", "refractive_index": 1.616, "r_pm_per_V": 1.5, "electrons_part_pm_per_V": 1.05, "ions_part_pm_per_V": 0.45, "clamped_permittivity_along_the_field": 4.9, "vibrations_that_give_most": [{"frequency_cm-1": 281, "part_pm_per_V": 0.29, "kinetic_energy": "80% on O and 20% on Ge"}, {"frequency_cm-1": 404, "part_pm_per_V": -0.17, "kinetic_energy": "98% on O"}]}, "r_pm_per_V": {"r43": -1.43, "r32": -1.32, "r22": 1.01, "r61": 0.72, "r41": 0.43, "r12": 0.41, "r63": 0.38, "r52": 0.2}, "electrons_parts_pm_per_V": {"r43": -0.98, "r32": -0.98, "r22": 0.68, "r61": 0.29, "r41": 0.22, "r12": 0.29}, "ions_parts_pm_per_V": {"r43": -0.45, "r32": -0.34, "r22": 0.33, "r61": 0.43, "r41": 0.21, "r12": 0.11}, "refractive_indices_for_light_polarised": {"at θ = 50° from z and φ = 0° from x": 1.611, "along b": 1.613, "at θ = 40° from z and φ = 180° from x": 1.619}}, "measured": ["Measured on GeO2 (P3221): refractive index 1.695 (single crystal, at 589 nm, in the basal plane, polarizing microscope).", "Measured on GeO2 (α-quartz type, P3121): refractive index 1.695 (in the basal plane)."], "ground_state": {"method": "r²SCAN", "program": "dft", "energy_above_hull_meV_per_atom": 82, "magnetic_order": "none"}, "notes_on_the_results": {"notes": ["The electrons' response keeps r²SCAN's own gap, which is about 4.4 eV on its k-mesh, though a mesh can miss the band edges. The cell is clamped, as above its acoustic resonances, so the part that a piezoelectric strain adds is left out.", "The product n³r is largest for about the same light and field as r.", "The remaining notes are on the crystal's structure and ground state.", "The crystal lies 82 meV per atom above another structure of this formula, one from the Materials Project in space group P4_2/mnm."]}, "run_times": {"this_property": ["r²SCAN DFPT Raman tensors and χ⁽²⁾ with their ground state (12 atoms, 18 k-points, 75-point k-mesh for the density and further k-points of its own for the field's response): 45 s on 16 vCPUs (Intel Xeon).", "r²SCAN DFPT Γ-point phonons, permittivity and Born charges with their ground state (12 atoms, 48 k-points, further k-points of its own for the field's response): 22 s on 16 vCPUs (AMD EPYC).", "Together these used 18 vCPU-minutes."]}}